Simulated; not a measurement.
{"formula": "Ca(H2PO4)2·H2O", "space_group": "P-1", "property": "lattice thermal conductivity", "of": {"temperature_K": 300}, "method": {"name": "the phonons' Boltzmann equation with three-phonon, four-phonon and isotope scattering, and wave-like tunnelling between branches, on forces from r²SCAN+rVV10", "program": "The DFT code, phono3py 4.13 and FourPhonon 1.3, with our own scripts for the force constants", "known_error": "In our tests near 300 K, some in PBEsol, crystals that were too anharmonic for this method or had imaginary modes came out at 0.3 to 4 times the measured value."}, "notes": ["An element's sites are numbered in the order in which the structure lists them.", "Wavevectors q are in the reciprocal axes of the conventional cell.", "The remaining notes are on the crystal's structure and ground state.", "The gap in r²SCAN+rVV10 is typically 20 to 30% too narrow, by our tests."], "caution": "Some of these results are doubtful; see the notes after them.", "structure": {"cell": {"a": 5.582, "b": 6.139, "c": 11.851, "alpha": 93.12, "beta": 96.38, "gamma": 114.05}, "sites": [["Ca", "2i", 0.0388, 0.2746, 0.1035], ["H", "2i", 0.0462, 0.2147, 0.4922], ["H", "2i", 0.0494, 0.639, 0.3079], ["H", "2i", 0.1611, 0.618, 0.6948], ["H", "2i", 0.3105, 0.4338, 0.7927], ["H", "2i", 0.3416, 0.7928, 0.522], ["H", "2i", 0.4363, 0.0452, 0.1954], ["P", "2i", 0.2708, 0.1136, 0.3738], ["P", "2i", 0.4692, 0.2226, 0.902], ["O", "2i", 0.0698, 0.5015, 0.7458], ["O", "2i", 0.1504, 0.2763, 0.4288], ["O", "2i", 0.1735, 0.8716, 0.4216], ["O", "2i", 0.2143, 0.0984, 0.2456], ["O", "2i", 0.2384, 0.1593, 0.9671], ["O", "2i", 0.253, 0.6718, 0.0348], ["O", "2i", 0.4061, 0.9779, 0.8281], ["O", "2i", 0.4178, 0.7538, 0.594], ["O", "2i", 0.4787, 0.4153, 0.817]], "relaxed_in": "r²SCAN+rVV10", "starting_structure": "a measured one from the Crystallography Open Database"}, "values": {"conductivity_W_per_m_K": null}, "ground_state": {"method": "r²SCAN+rVV10", "program": "dft", "energy_above_hull_meV_per_atom": 0, "magnetic_order": "none"}, "notes_on_the_results": {"notes": ["The conductivity isn't settled, since the calculation gives its phonons a mean width of 10.6% of their frequencies, which is too wide for the method, whose limit is 8%. That width may be the method's error, since the crystal has stiff bonds, with phonons up to 3577 cm⁻¹, and where such bonds swing, as in a molecular ion, this method can overstate four-phonon scattering. Without four-phonon scattering, whose calculated rates are unsure once they are so high, the mean width would be 3.7%. The fitted force constants give no imaginary phonon.", "Much of the heat would pass by tunnelling between modes, which this method overestimates in a crystal of weakly bound layers, chains or molecules. The solution itself came to 1.41 W/(m K), as a mean over directions. That and the figures below may be far off, and count as no values. In our tests, crystals that were too anharmonic mostly came out at 0.4 to 0.9 times their measured conductivities, but CuI at 4 times. The force constants were fitted to the forces in 142 randomly displaced supercells, with Born charges found by perturbation theory with r²SCAN.", "By direction, the solution came to 1.63 W/(m K) along a, 1.35 along b and 1.34 along c, and its principal values are 1.17, 1.41 and 1.64. The lowest lies 38° from the normal to a and c. The lowest isn't settled, since much of it is tunnelling between modes, which this method overestimates across weakly bound layers or chains.", "The heat capacity is 2.11 MJ/(m³ K). In displacements as large as classical thermal motion's, the cubic forces are 16% of the harmonic ones. The strongest bonds set that figure, which says little of a loosely held atom. Over all the modes, most of which carry little heat, the phonons' widths are on average 10.6% of their frequencies, and would be 3.7% without four-phonon scattering. Four-phonon collisions make 41% of the scattering of those that carry the heat.", "Half of the heat is carried by phonons below 57 cm⁻¹, and nine tenths below 188, in a spectrum that reaches 3577 and whose widest gap runs from 1680 to 2809. Half is carried by free paths of over 4.7 nm, in modes that hold 0.99% of the heat capacity. Half is carried by phonons that are faster than 2.5 km/s, and half by those that live longer than 1.6 ps. These medians follow whichever modes still carry the heat, so more scattering can raise them.", "By frequency, in steps of 25 cm⁻¹ from zero, the shares of the heat are 5, 37, 22, 9, 5, 5, 5, 4, 2 and 1%, with 5% above 250. By branch, counted from the lowest at each wavevector, the first 6 carry 28, 22, 12, 4, 3 and 3%, and the other 102 together 29%.", "These are the 8 modes with the largest shares of the heat on this mesh of 147 wavevectors, each with its number of equivalent wavevectors, its frequency, speed and lifetime, and their joint share: branch 1 at q = (0, 1/7, 0), ×2, 24 cm⁻¹, 2.7 km/s, 16 ps, 4.6%; branch 1 at q = (1/7, −1/7, 0), ×2, 26 cm⁻¹, 3.0 km/s, 11 ps, 4.1%; branch 2 at q = (1/7, 0, 0), ×2, 38 cm⁻¹, 4.1 km/s, 5.5 ps, 3.8%; branch 2 at q = (0, 1/7, 0), ×2, 26 cm⁻¹, 3.6 km/s, 7.0 ps, 3.6%; branch 3 at q = (1/7, 0, 0), ×2, 54 cm⁻¹, 5.1 km/s, 3.3 ps, 3.5%; branch 1 at q = (1/7, 0, 0), ×2, 30 cm⁻¹, 3.0 km/s, 6.7 ps, 2.5%; branch 2 at q = (1/7, −1/7, 0), ×2, 36 cm⁻¹, 3.6 km/s, 4.2 ps, 2.2%; branch 1 at q = (1/7, −1/7, 1/3), ×2, 28 cm⁻¹, 2.2 km/s, 8.8 ps, 1.6%. The modes nearest Γ also stand for the longer waves that the mesh misses, so their shares, and those of the lowest frequencies, depend on the mesh. The four-phonon rates are sampled at random, so the lifetime and share of a mode that is scattered mostly that way can be far off.", "It would be 48% higher without four-phonon scattering, the same with one isotope of each element, and the same by relaxation times, which treat every collision as resisting the flow. Tunnelling between modes gives 53% of it, or 0.75 W/(m K), which is left out of the shares of the heat above. Our own correction for the longest sound waves, which phono3py's mesh samples poorly, gives 8% of the conductivity. In grains of 100 nm, whose walls scatter every phonon, it is 1.34 W/(m K), or 95% as much. That includes 0.75 W/(m K) of tunnelling, which was calculated again with the walls' scattering added to the modes' widths. Of the heat in those grains, tunnelling aside, half is carried below 62 cm⁻¹ and nine tenths below 195, and the lowest three branches carry 58%. Tunnelling isn't calculated again for the mean values without four-phonon scattering and with one isotope of each element, but is held at 0.75 W/(m K).", "By the fitted force constants, the lowest optical mode at Γ is 50 cm⁻¹, with 92% of its kinetic energy on O (50% on O2 and 36% on O8); and the lowest mode of the waves that double the cell, at q = (0, 1/2, 1/2), is 32 cm⁻¹, with 76% of its kinetic energy on O (37% on O2 and 27% on O8) and 18% on P (17% on P1). Under 40 cm⁻¹ the fit can be off by tens of cm⁻¹, and can hide a weak instability. A mode can be low because its atoms are heavy, so these shares needn't show which atom is held most loosely.", "At 300 K its phonons are strongly damped. Heat then also shifts their frequencies, which is left out, and can change the value by a third or more. The widths and the four-phonon share may be too high, and the conductivity too low, since the crystal has stiff bonds, with phonons up to 3577 cm⁻¹, and where such bonds swing, as in a molecular ion, this method can overstate four-phonon scattering. Hydrogen's zero-point motion is large, and its effect on the force constants is left out. In our test, r²SCAN gave LiH 1.5 times its measured conductivity, and NaH 3 times a pressed pellet's.", "A separate calculation of its harmonic spectrum, by frozen waves, found no imaginary mode at its own wavevectors."]}, "run_times": {"this_property": ["Drawing of randomly displaced supercells: 7 s on 4 vCPUs (AMD EPYC).", "r²SCAN+rVV10 single point, 146 runs: from 5 s (108 atoms, 2 k-points) to 29 s (144 atoms, 6 k-points) on 16 vCPUs, summing to 29 min.", "r²SCAN DFPT permittivity and Born charges with their ground state (36 atoms, 30 k-points, further k-points of its own for the field's response): 22 s on 16 vCPUs (Intel Xeon).", "phono3py and FourPhonon, phonon Boltzmann transport with three-phonon scattering and randomly sampled four-phonon processes, after a fit of force constants to given forces (36 atoms, 147 three-phonon q-points): 34 min on 32 vCPUs (AMD EPYC).", "Together these used 26 vCPU-hours."]}}